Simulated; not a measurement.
{"material": "amorphous Pr₁O₁.₂₉N₀.₁₄ on 4H-SiC", "family": "amorphous insulators on GaN and silicon carbide", "design": {"channel": "4H-SiC", "host": "Pr", "guest": null, "share": 0.2, "nitrogen": 0.1}, "what": "one periodic stack of amorphous Pr₁O₁.₂₉N₀.₁₄ and 4H-SiC(0001), with two interfaces", "formula": "Pr36C120H24N6O57Si120", "method": "Quenched from the melt with the learned potential PET-MAD, and partly relaxed in r²SCAN (our DFT code) with the channel's inner planes held. The barriers use this stack's line-up, HSE06 edges for the channel, and dielectric-dependent PBE0 edges for the vibrating glass. The channel is two mirrored halves, whose backs are capped with hydrogen and face each other across a gap.", "check_against_measurements": {"summary": "Barriers for holes were compared with 18 photoemission values from three groups, mostly of simple oxides on GaN. A change of insulator within one group's values was 0.63 eV off, against 1.03 eV for predicting no change, but among the metal oxides alone it was hardly better than predicting no change. Barriers for electrons failed the same check (1.6 eV off, no better than no change), and oxynitrides, the interface's own dipole and the other properties are unchecked.", "properties": {"barrier for holes": {"bar": "missed, with an error in a change of 0.63 eV, where 0.5 was allowed and predicting no change gives 1.03", "least_change_taken_as_resolved": "0.65 eV"}}, "failed": {"barrier for electrons": "an error in a change of 1.63 eV, against a bar of 0.50 and 1.60 for predicting no change"}}, "known_limit": "Against 12 measured cases on GaN and SiC, ten of this method's conduction edges were within about 0.8 eV, as often high as low. MgO's was about 3 eV too low, and that of an oxide of Al and Ti 1.5 eV too high. So a change in the barrier for electrons between insulators was no better than predicting none. Where our DFT code holds a lanthanide's 4f shell in the core, it uses pslibrary's PAW files with an added f projector. That projector was set by agreement with VASP, so a repeat in VASP isn't wholly independent.", "caveats": ["The learned potential treated Pr as La. DFT has Pr with its 4f shell in the core, so the edges leave out any 4f levels.", "By our own rule, a cell is partly crystallised if its cations' strongest Bragg peak is over half a perfect crystal's. Glassy ones have 0.15 to 0.4 of it, and some lie between.", "The hybrid's gaps of these glasses can miss those of real films by about 2 eV either way. Silica's is 9.9 eV against a measured 8.9 (Afanas'ev and Stesmans, 2000), and MgO's barriers on GaN are 2.3 eV for holes and 0.1 for electrons, against a measured 1.2 and 2.8 (Supardan and colleagues, 2019)."], "quench_ps": 13.8, "partly_crystallised": false, "strongest_bragg_peak_of_the_cations": 0.453, "barriers_ev": {"electrons": 0.013, "holes": 0.53}, "r2scan_gap_at_one_k_point_ev": 1.586, "largest_force_left_ev_angstrom": 0.312, "structure_from_learned_potential": {"lattice_angstrom": [[9.228, 5.328, 0.0], [-9.228, 5.328, 0.0], [0.0, 0.0, 46.709]], "sites_fractional": [["Si", 0.004, 0.5009, 0.5849], ["Si", 0.1622, 0.8331, 0.5914], ["Si", 0.9951, 0.0039, 0.587], ["Si", 0.1656, 0.3335, 0.5818], ["Si", 0.3334, 0.6682, 0.5862], ["Si", 0.3295, 0.1656, 0.5878], ["Si", 0.4956, 0.4972, 0.5885], ["Si", 0.6652, 0.8378, 0.5876], ["Si", 0.5008, 0.007, 0.5879], ["Si", 0.6739, 0.3409, 0.5876], ["Si", 0.8313, 0.6717, 0.587], ["Si", 0.8353, 0.1717, 0.586], ["C", 0.1679, 0.6706, 0.5736], ["C", 0.3301, 0.9993, 0.5747], ["C", 0.1655, 0.1659, 0.5726], ["C", 0.3347, 0.5023, 0.5725], ["C", 0.4993, 0.8376, 0.5738], ["C", 0.5001, 0.3334, 0.5746], ["C", 0.6619, 0.6671, 0.5742], ["C", 0.8303, 0.0021, 0.5728], ["C", 0.6678, 0.1713, 0.5735], ["C", 0.8373, 0.5062, 0.5732], ["C", 0.9993, 0.8371, 0.5744], ["C", 0.9996, 0.3343, 0.571], ["Si", 0.1671, 0.6684, 0.5332], ["Si", 0.3322, 0.9993, 0.5339], ["Si", 0.1665, 0.1661, 0.5324], ["Si", 0.3338, 0.5003, 0.5323], ["Si", 0.5, 0.8344, 0.5332], ["Si", 0.5001, 0.3332, 0.5336], ["Si", 0.6656, 0.6667, 0.5334], ["Si", 0.8324, 0.9998, 0.5328], ["Si", 0.6664, 0.1673, 0.5331], ["Si", 0.8338, 0.5012, 0.5329], ["Si", 0.0004, 0.834, 0.5337], ["Si", 0.9999, 0.3333, 0.5315], ["C", 0.1667, 0.5, 0.5194], ["C", 0.3333, 0.8333, 0.5194], ["C", 0.1667, 1.0, 0.5194], ["C", 0.3333, 0.3333, 0.5194], ["C", 0.5, 0.6667, 0.5194], ["C", 0.5, 0.1667, 0.5194], ["C", 0.6667, 0.5, 0.5194], ["C", 0.8333, 0.8333, 0.5194], ["C", 0.6667, 1.0, 0.5194], ["C", 0.8333, 0.3333, 0.5194], ["C", 0.0, 0.6667, 0.5194], ["C", 0.0, 0.1667, 0.5194], ["Si", 0.1667, 0.5, 0.4789], ["Si", 0.3333, 0.8333, 0.4789], ["Si", 0.1667, 1.0, 0.4789], ["Si", 0.3333, 0.3333, 0.4789], ["Si", 0.5, 0.6667, 0.4789], ["Si", 0.5, 0.1667, 0.4789], ["Si", 0.6667, 0.5, 0.4789], ["Si", 0.8333, 0.8333, 0.4789], ["Si", 0.6667, 1.0, 0.4789], ["Si", 0.8333, 0.3333, 0.4789], ["Si", 0.0, 0.6667, 0.4789], ["Si", 0.0, 0.1667, 0.4789], ["C", 0.1667, 0.6667, 0.4654], ["C", 0.3333, 0.0, 0.4654], ["C", 0.1667, 0.1667, 0.4654], ["C", 0.3333, 0.5, 0.4654], ["C", 0.5, 0.8333, 0.4654], ["C", 0.5, 0.3333, 0.4654], ["C", 0.6667, 0.6667, 0.4654], ["C", 0.8333, 0.0, 0.4654], ["C", 0.6667, 0.1667, 0.4654], ["C", 0.8333, 0.5, 0.4654], ["C", 0.0, 0.8333, 0.4654], ["C", 0.0, 0.3333, 0.4654], ["Si", 0.1667, 0.6667, 0.425], ["Si", 0.3333, 0.0, 0.425], ["Si", 0.1667, 0.1667, 0.425], ["Si", 0.3333, 0.5, 0.425], ["Si", 0.5, 0.8333, 0.425], ["Si", 0.5, 0.3333, 0.425], ["Si", 0.6667, 0.6667, 0.425], ["Si", 0.8333, 0.0, 0.425], ["Si", 0.6667, 0.1667, 0.425], ["Si", 0.8333, 0.5, 0.425], ["Si", 0.0, 0.8333, 0.425], ["Si", 0.0, 0.3333, 0.425], ["C", 1.0, 0.5, 0.4116], ["C", 0.1667, 0.8333, 0.4116], ["C", 0.0, 0.0, 0.4116], ["C", 0.1667, 0.3333, 0.4116], ["C", 0.3333, 0.6667, 0.4116], ["C", 0.3333, 0.1667, 0.4116], ["C", 0.5, 0.5, 0.4116], ["C", 0.6667, 0.8333, 0.4116], ["C", 0.5, 1.0, 0.4116], ["C", 0.6667, 0.3333, 0.4116], ["C", 0.8333, 0.6667, 0.4116], ["C", 0.8333, 0.1667, 0.4116], ["Si", 1.0, 0.5, 0.3711], ["Si", 0.1667, 0.8333, 0.3711], ["Si", 0.0, 0.0, 0.3711], ["Si", 0.1667, 0.3333, 0.3711], ["Si", 0.3333, 0.6667, 0.3711], ["Si", 0.3333, 0.1667, 0.3711], ["Si", 0.5, 0.5, 0.3711], ["Si", 0.6667, 0.8333, 0.3711], ["Si", 0.5, 1.0, 0.3711], ["Si", 0.6667, 0.3333, 0.3711], ["Si", 0.8333, 0.6667, 0.3711], ["Si", 0.8333, 0.1667, 0.3711], ["C", 0.1667, 0.6667, 0.3576], ["C", 0.3333, 0.0, 0.3576], ["C", 0.1667, 0.1667, 0.3576], ["C", 0.3333, 0.5, 0.3576], ["C", 0.5, 0.8333, 0.3576], ["C", 0.5, 0.3333, 0.3576], ["C", 0.6667, 0.6667, 0.3576], ["C", 0.8333, 0.0, 0.3576], ["C", 0.6667, 0.1667, 0.3576], ["C", 0.8333, 0.5, 0.3576], ["C", 0.0, 0.8333, 0.3576], ["C", 0.0, 0.3333, 0.3576], ["H", 0.1667, 0.6667, 0.3347], ["H", 0.3333, 0.0, 0.3347], ["H", 0.1667, 0.1667, 0.3347], ["H", 0.3333, 0.5, 0.3347], ["H", 0.5, 0.8333, 0.3347], ["H", 0.5, 0.3333, 0.3347], ["H", 0.6667, 0.6667, 0.3347], ["H", 0.8333, 0.0, 0.3347], ["H", 0.6667, 0.1667, 0.3347], ["H", 0.8333, 0.5, 0.3347], ["H", 0.0, 0.8333, 0.3347], ["H", 0.0, 0.3333, 0.3347], ["Si", 0.0014, 0.4994, 0.9995], ["Si", 0.1704, 0.8395, 0.9999], ["Si", 1.0, 0.9983, 0.0078], ["Si", 0.161, 0.3288, 0.0011], ["Si", 0.3329, 0.6663, 0.997], ["Si", 0.3294, 0.167, 0.9992], ["Si", 0.4994, 0.4986, 0.9992], ["Si", 0.6719, 0.8313, 0.9989], ["Si", 0.502, 0.0019, 0.9981], ["Si", 0.6668, 0.3339, 0.9974], ["Si", 0.8366, 0.6679, 0.9985], ["Si", 0.8339, 0.1634, 0.9996], ["C", 0.1685, 0.6687, 0.0124], ["C", 0.3366, 0.0037, 0.0131], ["C", 0.1675, 0.1674, 0.0155], ["C", 0.3312, 0.4991, 0.0124], ["C", 0.5018, 0.8326, 0.0114], ["C", 0.4996, 0.3319, 0.0124], ["C", 0.668, 0.6648, 0.013], ["C", 0.8316, 0.9985, 0.0147], ["C", 0.6682, 0.1678, 0.0122], ["C", 0.8335, 0.4996, 0.0123], ["C", 0.0009, 0.8307, 0.0146], ["C", 0.9973, 0.3318, 0.0139], ["Si", 0.1675, 0.6671, 0.0532], ["Si", 0.3346, 0.0009, 0.0536], ["Si", 0.1673, 0.1671, 0.0552], ["Si", 0.3332, 0.5006, 0.0533], ["Si", 0.4999, 0.8328, 0.0528], ["Si", 0.5004, 0.3329, 0.0532], ["Si", 0.6667, 0.666, 0.0534], ["Si", 0.8324, 0.9997, 0.0548], ["Si", 0.6668, 0.1672, 0.0531], ["Si", 0.8328, 0.4996, 0.0531], ["Si", 0.9999, 0.8322, 0.0548], ["Si", 0.9991, 0.3333, 0.054], ["C", 0.1667, 0.5, 0.0673], ["C", 0.3333, 0.8333, 0.0673], ["C", 0.1667, 1.0, 0.0673], ["C", 0.3333, 0.3333, 0.0673], ["C", 0.5, 0.6667, 0.0673], ["C", 0.5, 0.1667, 0.0673], ["C", 0.6667, 0.5, 0.0673], ["C", 0.8333, 0.8333, 0.0673], ["C", 0.6667, 1.0, 0.0673], ["C", 0.8333, 0.3333, 0.0673], ["C", 0.0, 0.6667, 0.0673], ["C", 0.0, 0.1667, 0.0673], ["Si", 0.1667, 0.5, 0.1078], ["Si", 0.3333, 0.8333, 0.1078], ["Si", 0.1667, 1.0, 0.1078], ["Si", 0.3333, 0.3333, 0.1078], ["Si", 0.5, 0.6667, 0.1078], ["Si", 0.5, 0.1667, 0.1078], ["Si", 0.6667, 0.5, 0.1078], ["Si", 0.8333, 0.8333, 0.1078], ["Si", 0.6667, 1.0, 0.1078], ["Si", 0.8333, 0.3333, 0.1078], ["Si", 0.0, 0.6667, 0.1078], ["Si", 0.0, 0.1667, 0.1078], ["C", 0.1667, 0.6667, 0.1213], ["C", 0.3333, 0.0, 0.1213], ["C", 0.1667, 0.1667, 0.1213], ["C", 0.3333, 0.5, 0.1213], ["C", 0.5, 0.8333, 0.1213], ["C", 0.5, 0.3333, 0.1213], ["C", 0.6667, 0.6667, 0.1213], ["C", 0.8333, 0.0, 0.1213], ["C", 0.6667, 0.1667, 0.1213], ["C", 0.8333, 0.5, 0.1213], ["C", 0.0, 0.8333, 0.1213], ["C", 0.0, 0.3333, 0.1213], ["Si", 0.1667, 0.6667, 0.1617], ["Si", 0.3333, 0.0, 0.1617], ["Si", 0.1667, 0.1667, 0.1617], ["Si", 0.3333, 0.5, 0.1617], ["Si", 0.5, 0.8333, 0.1617], ["Si", 0.5, 0.3333, 0.1617], ["Si", 0.6667, 0.6667, 0.1617], ["Si", 0.8333, 0.0, 0.1617], ["Si", 0.6667, 0.1667, 0.1617], ["Si", 0.8333, 0.5, 0.1617], ["Si", 0.0, 0.8333, 0.1617], ["Si", 0.0, 0.3333, 0.1617], ["C", 1.0, 0.5, 0.1751], ["C", 0.1667, 0.8333, 0.1751], ["C", 0.0, 0.0, 0.1751], ["C", 0.1667, 0.3333, 0.1751], ["C", 0.3333, 0.6667, 0.1751], ["C", 0.3333, 0.1667, 0.1751], ["C", 0.5, 0.5, 0.1751], ["C", 0.6667, 0.8333, 0.1751], ["C", 0.5, 1.0, 0.1751], ["C", 0.6667, 0.3333, 0.1751], ["C", 0.8333, 0.6667, 0.1751], ["C", 0.8333, 0.1667, 0.1751], ["Si", 1.0, 0.5, 0.2156], ["Si", 0.1667, 0.8333, 0.2156], ["Si", 0.0, 0.0, 0.2156], ["Si", 0.1667, 0.3333, 0.2156], ["Si", 0.3333, 0.6667, 0.2156], ["Si", 0.3333, 0.1667, 0.2156], ["Si", 0.5, 0.5, 0.2156], ["Si", 0.6667, 0.8333, 0.2156], ["Si", 0.5, 1.0, 0.2156], ["Si", 0.6667, 0.3333, 0.2156], ["Si", 0.8333, 0.6667, 0.2156], ["Si", 0.8333, 0.1667, 0.2156], ["C", 0.1667, 0.6667, 0.2291], ["C", 0.3333, 0.0, 0.2291], ["C", 0.1667, 0.1667, 0.2291], ["C", 0.3333, 0.5, 0.2291], ["C", 0.5, 0.8333, 0.2291], ["C", 0.5, 0.3333, 0.2291], ["C", 0.6667, 0.6667, 0.2291], ["C", 0.8333, 0.0, 0.2291], ["C", 0.6667, 0.1667, 0.2291], ["C", 0.8333, 0.5, 0.2291], ["C", 0.0, 0.8333, 0.2291], ["C", 0.0, 0.3333, 0.2291], ["H", 0.1667, 0.6667, 0.252], ["H", 0.3333, 0.0, 0.252], ["H", 0.1667, 0.1667, 0.252], ["H", 0.3333, 0.5, 0.252], ["H", 0.5, 0.8333, 0.252], ["H", 0.5, 0.3333, 0.252], ["H", 0.6667, 0.6667, 0.252], ["H", 0.8333, 0.0, 0.252], ["H", 0.6667, 0.1667, 0.252], ["H", 0.8333, 0.5, 0.252], ["H", 0.0, 0.8333, 0.252], ["H", 0.0, 0.3333, 0.252], ["Pr", 0.5513, 0.8545, 0.9304], ["O", 0.944, 0.4289, 0.725], ["O", 0.8562, 0.8726, 0.6761], ["Pr", 0.4615, 0.4696, 0.7237], ["Pr", 0.5842, 0.904, 0.722], ["O", 0.5054, 0.7501, 0.6821], ["Pr", 0.7361, 0.0969, 0.8599], ["O", 0.1154, 0.8573, 0.7036], ["Pr", 0.5624, 0.3113, 0.862], ["Pr", 0.5214, 0.098, 0.7902], ["O", 0.0768, 0.2228, 0.9075], ["O", 0.0256, 0.2288, 0.6744], ["O", 0.6957, 0.3599, 0.6221], ["O", 0.6755, 0.4666, 0.6822], ["N", 0.6954, 0.5805, 0.872], ["O", 0.9052, 0.8574, 0.779], ["O", 0.2019, 0.6654, 0.8226], ["Pr", 0.169, 0.418, 0.6447], ["O", 0.362, 0.0906, 0.8685], ["Pr", 0.3097, 0.853, 0.8606], ["O", 0.1488, 0.5865, 0.8815], ["O", 0.6623, 0.6908, 0.7354], ["O", 0.8402, 0.0347, 0.7302], ["O", 0.1437, 0.5902, 0.671], ["Pr", 0.3173, 0.279, 0.7942], ["O", 0.3145, 0.1617, 0.6227], ["O", 0.0809, 0.6451, 0.7669], ["O", 0.7553, 0.1839, 0.7718], ["O", 0.4333, 0.5061, 0.7749], ["Pr", 0.4044, 0.1037, 0.9271], ["Pr", 0.6803, 0.5559, 0.9286], ["O", 0.0149, 0.4849, 0.6195], ["O", 0.4971, 0.4953, 0.9645], ["O", 0.5403, 0.3091, 0.8116], ["O", 0.1441, 0.1556, 0.7499], ["O", 0.666, 0.8468, 0.6226], ["O", 0.6984, 0.8397, 0.9645], ["Pr", 0.9289, 0.5803, 0.651], ["Pr", 0.3019, 0.4255, 0.9316], ["O", 0.3182, 0.2018, 0.6877], ["Pr", 0.1159, 0.9998, 0.6572], ["O", 0.656, 0.1927, 0.8977], ["Pr", 0.0509, 0.2785, 0.723], ["Pr", 0.6819, 0.6178, 0.7866], ["O", 0.8864, 0.5351, 0.9125], ["N", 0.9529, 0.0958, 0.8376], ["Pr", 0.6987, 0.3066, 0.7183], ["Pr", 0.1673, 0.1222, 0.8725], ["O", 0.3572, 0.8684, 0.9091], ["Pr", 0.5013, 0.6094, 0.8642], ["Pr", 0.5126, 0.2388, 0.6546], ["N", 0.1519, 0.8236, 0.6281], ["Pr", 0.6411, 0.6666, 0.6559], ["O", 0.3332, 0.6547, 0.6211], ["Pr", 0.294, 0.619, 0.7813], ["Pr", 0.1288, 0.6936, 0.9321], ["Pr", 0.3619, 0.8267, 0.6537], ["Pr", 0.3026, 0.0758, 0.7303], ["Pr", 0.0902, 0.8159, 0.7989], ["O", 0.0069, 0.4941, 0.9646], ["O", 0.3, 0.1651, 0.9648], ["O", 0.1381, 0.9874, 0.9133], ["O", 0.5039, 0.0072, 0.9632], ["O", 0.8541, 0.1912, 0.6202], ["O", 0.0745, 0.8468, 0.8512], ["O", 0.8528, 0.6825, 0.9641], ["O", 0.3291, 0.6641, 0.9615], ["O", 0.5065, 0.019, 0.6229], ["Pr", 0.8999, 0.8575, 0.7253], ["O", 0.2611, 0.5137, 0.7293], ["O", 0.6888, 0.8829, 0.8812], ["Pr", 0.7895, 0.0498, 0.6574], ["O", 0.8674, 0.6087, 0.8125], ["O", 0.4786, 0.4875, 0.6234], ["O", 0.839, 0.1474, 0.9649], ["O", 0.3184, 0.3657, 0.8457], ["Pr", 0.8397, 0.3106, 0.9325], ["Pr", 0.8391, 0.8379, 0.8495], ["N", 0.5831, 0.0873, 0.6902], ["O", 0.9907, 0.0231, 0.6213], ["O", 0.4365, 0.3304, 0.906], ["O", 0.8636, 0.3529, 0.8418], ["N", 0.5073, 0.2961, 0.746], ["O", 0.4941, 0.6313, 0.9122], ["O", 0.1402, 0.2995, 0.967], ["O", 0.2815, 0.0417, 0.7855], ["Pr", 0.0275, 0.0521, 0.945], ["O", 0.6326, 0.7318, 0.8214], ["Pr", 0.1086, 0.3957, 0.8449], ["Pr", 0.9245, 0.0977, 0.7859], ["Pr", 0.153, 0.6594, 0.7197], ["O", 0.5301, 0.9957, 0.8328], ["O", 0.8226, 0.6729, 0.622], ["O", 0.6683, 0.3367, 0.9619], ["Pr", 0.9312, 0.581, 0.8634], ["Pr", 0.9024, 0.4246, 0.7887], ["N", 0.0911, 0.3657, 0.793], ["O", 0.3915, 0.8606, 0.7511], ["O", 0.1701, 0.8597, 0.9657]]}, "structure_after_r2scan": {"lattice_angstrom": [[9.228, 5.328, 0.0], [-9.228, 5.328, 0.0], [0.0, 0.0, 46.709]], "sites_fractional": [["Si", 0.9972, 0.5054, 0.586], ["Si", 0.1666, 0.8365, 0.5911], ["Si", 0.9935, 0.0003, 0.5878], ["Si", 0.1668, 0.332, 0.5763], ["Si", 0.3283, 0.6631, 0.586], ["Si", 0.3334, 0.1669, 0.588], ["Si", 0.4964, 0.4957, 0.5878], ["Si", 0.6628, 0.8329, 0.5881], ["Si", 0.5003, 0.0039, 0.5878], ["Si", 0.6682, 0.3375, 0.5871], ["Si", 0.83, 0.6671, 0.5872], ["Si", 0.8344, 0.1695, 0.588], ["C", 0.1654, 0.67, 0.5737], ["C", 0.332, 0.0007, 0.5745], ["C", 0.165, 0.1638, 0.5732], ["C", 0.3337, 0.5, 0.572], ["C", 0.4967, 0.8332, 0.5743], ["C", 0.498, 0.3322, 0.5735], ["C", 0.6624, 0.666, 0.574], ["C", 0.8292, 0.0006, 0.5738], ["C", 0.6684, 0.1691, 0.574], ["C", 0.8324, 0.5028, 0.5726], ["C", 0.9995, 0.8355, 0.5749], ["C", 0.0001, 0.3363, 0.5731], ["Si", 0.1663, 0.6689, 0.5334], ["Si", 0.3331, 0.9996, 0.5338], ["Si", 0.1667, 0.165, 0.5319], ["Si", 0.3345, 0.5007, 0.5314], ["Si", 0.4994, 0.8339, 0.5335], ["Si", 0.5002, 0.3328, 0.5333], ["Si", 0.6662, 0.6663, 0.5335], ["Si", 0.8313, 0.9989, 0.5334], ["Si", 0.6663, 0.1662, 0.5335], ["Si", 0.8331, 0.5011, 0.5328], ["Si", 1.0, 0.8333, 0.534], ["Si", 0.9992, 0.3338, 0.5317], ["C", 0.1667, 0.5, 0.5194], ["C", 0.3333, 0.8333, 0.5194], ["C", 0.1667, 1.0, 0.5194], ["C", 0.3333, 0.3333, 0.5194], ["C", 0.5, 0.6667, 0.5194], ["C", 0.5, 0.1667, 0.5194], ["C", 0.6667, 0.5, 0.5194], ["C", 0.8333, 0.8333, 0.5194], ["C", 0.6667, 1.0, 0.5194], ["C", 0.8333, 0.3333, 0.5194], ["C", 0.0, 0.6667, 0.5194], ["C", 0.0, 0.1667, 0.5194], ["Si", 0.1667, 0.5, 0.4789], ["Si", 0.3333, 0.8333, 0.4789], ["Si", 0.1667, 1.0, 0.4789], ["Si", 0.3333, 0.3333, 0.4789], ["Si", 0.5, 0.6667, 0.4789], ["Si", 0.5, 0.1667, 0.4789], ["Si", 0.6667, 0.5, 0.4789], ["Si", 0.8333, 0.8333, 0.4789], ["Si", 0.6667, 1.0, 0.4789], ["Si", 0.8333, 0.3333, 0.4789], ["Si", 0.0, 0.6667, 0.4789], ["Si", 0.0, 0.1667, 0.4789], ["C", 0.1667, 0.6667, 0.4654], ["C", 0.3333, 0.0, 0.4654], ["C", 0.1667, 0.1667, 0.4654], ["C", 0.3333, 0.5, 0.4654], ["C", 0.5, 0.8333, 0.4654], ["C", 0.5, 0.3333, 0.4654], ["C", 0.6667, 0.6667, 0.4654], ["C", 0.8333, 0.0, 0.4654], ["C", 0.6667, 0.1667, 0.4654], ["C", 0.8333, 0.5, 0.4654], ["C", 0.0, 0.8333, 0.4654], ["C", 0.0, 0.3333, 0.4654], ["Si", 0.1667, 0.6667, 0.425], ["Si", 0.3333, 0.0, 0.425], ["Si", 0.1667, 0.1667, 0.425], ["Si", 0.3333, 0.5, 0.425], ["Si", 0.5, 0.8333, 0.425], ["Si", 0.5, 0.3333, 0.425], ["Si", 0.6667, 0.6667, 0.425], ["Si", 0.8333, 0.0, 0.425], ["Si", 0.6667, 0.1667, 0.425], ["Si", 0.8333, 0.5, 0.425], ["Si", 0.0, 0.8333, 0.425], ["Si", 0.0, 0.3333, 0.425], ["C", 1.0, 0.5, 0.4116], ["C", 0.1667, 0.8333, 0.4116], ["C", 0.0, 0.0, 0.4116], ["C", 0.1667, 0.3333, 0.4116], ["C", 0.3333, 0.6667, 0.4116], ["C", 0.3333, 0.1667, 0.4116], ["C", 0.5, 0.5, 0.4116], ["C", 0.6667, 0.8333, 0.4116], ["C", 0.5, 1.0, 0.4116], ["C", 0.6667, 0.3333, 0.4116], ["C", 0.8333, 0.6667, 0.4116], ["C", 0.8333, 0.1667, 0.4116], ["Si", 1.0, 0.5, 0.3711], ["Si", 0.1667, 0.8333, 0.3711], ["Si", 0.0, 0.0, 0.3711], ["Si", 0.1667, 0.3333, 0.3711], ["Si", 0.3333, 0.6667, 0.3711], ["Si", 0.3333, 0.1667, 0.3711], ["Si", 0.5, 0.5, 0.3711], ["Si", 0.6667, 0.8333, 0.3711], ["Si", 0.5, 1.0, 0.3711], ["Si", 0.6667, 0.3333, 0.3711], ["Si", 0.8333, 0.6667, 0.3711], ["Si", 0.8333, 0.1667, 0.3711], ["C", 0.1667, 0.6667, 0.3576], ["C", 0.3333, 0.0, 0.3576], ["C", 0.1667, 0.1667, 0.3576], ["C", 0.3333, 0.5, 0.3576], ["C", 0.5, 0.8333, 0.3576], ["C", 0.5, 0.3333, 0.3576], ["C", 0.6667, 0.6667, 0.3576], ["C", 0.8333, 0.0, 0.3576], ["C", 0.6667, 0.1667, 0.3576], ["C", 0.8333, 0.5, 0.3576], ["C", 0.0, 0.8333, 0.3576], ["C", 0.0, 0.3333, 0.3576], ["H", 0.1667, 0.6667, 0.3347], ["H", 0.3333, 0.0, 0.3347], ["H", 0.1667, 0.1667, 0.3347], ["H", 0.3333, 0.5, 0.3347], ["H", 0.5, 0.8333, 0.3347], ["H", 0.5, 0.3333, 0.3347], ["H", 0.6667, 0.6667, 0.3347], ["H", 0.8333, 0.0, 0.3347], ["H", 0.6667, 0.1667, 0.3347], ["H", 0.8333, 0.5, 0.3347], ["H", 0.0, 0.8333, 0.3347], ["H", 0.0, 0.3333, 0.3347], ["Si", 0.9995, 0.4969, 0.9997], ["Si", 0.1717, 0.8375, 0.9987], ["Si", 0.001, 0.9977, 0.0108], ["Si", 0.1566, 0.3249, 0.001], ["Si", 0.3306, 0.662, 0.997], ["Si", 0.3299, 0.1667, 0.9997], ["Si", 0.499, 0.4985, 0.9995], ["Si", 0.6725, 0.8315, 0.9988], ["Si", 0.5007, 0.0005, 0.9973], ["Si", 0.6652, 0.3338, 0.9979], ["Si", 0.8328, 0.6647, 0.9979], ["Si", 0.832, 0.1649, 0.0004], ["C", 0.1671, 0.6671, 0.0121], ["C", 0.3357, 0.0019, 0.0128], ["C", 0.1665, 0.1656, 0.0157], ["C", 0.3289, 0.4956, 0.0122], ["C", 0.5011, 0.8314, 0.0108], ["C", 0.4991, 0.332, 0.0128], ["C", 0.6671, 0.6648, 0.013], ["C", 0.8333, 0.9989, 0.0145], ["C", 0.6656, 0.1664, 0.0123], ["C", 0.8328, 0.499, 0.0124], ["C", 0.0007, 0.83, 0.0132], ["C", 0.9961, 0.331, 0.0145], ["Si", 0.1676, 0.6669, 0.0529], ["Si", 0.3348, 0.0004, 0.0532], ["Si", 0.1677, 0.1675, 0.0556], ["Si", 0.3323, 0.4998, 0.0531], ["Si", 0.4995, 0.8322, 0.0524], ["Si", 0.5005, 0.3327, 0.0532], ["Si", 0.6661, 0.6656, 0.0533], ["Si", 0.8324, 1.0, 0.0552], ["Si", 0.6662, 0.1673, 0.053], ["Si", 0.8323, 0.4992, 0.053], ["Si", 0.0001, 0.8315, 0.0547], ["Si", 0.999, 0.3336, 0.0541], ["C", 0.1667, 0.5, 0.0673], ["C", 0.3333, 0.8333, 0.0673], ["C", 0.1667, 1.0, 0.0673], ["C", 0.3333, 0.3333, 0.0673], ["C", 0.5, 0.6667, 0.0673], ["C", 0.5, 0.1667, 0.0673], ["C", 0.6667, 0.5, 0.0673], ["C", 0.8333, 0.8333, 0.0673], ["C", 0.6667, 1.0, 0.0673], ["C", 0.8333, 0.3333, 0.0673], ["C", 0.0, 0.6667, 0.0673], ["C", 0.0, 0.1667, 0.0673], ["Si", 0.1667, 0.5, 0.1078], ["Si", 0.3333, 0.8333, 0.1078], ["Si", 0.1667, 1.0, 0.1078], ["Si", 0.3333, 0.3333, 0.1078], ["Si", 0.5, 0.6667, 0.1078], ["Si", 0.5, 0.1667, 0.1078], ["Si", 0.6667, 0.5, 0.1078], ["Si", 0.8333, 0.8333, 0.1078], ["Si", 0.6667, 1.0, 0.1078], ["Si", 0.8333, 0.3333, 0.1078], ["Si", 0.0, 0.6667, 0.1078], ["Si", 0.0, 0.1667, 0.1078], ["C", 0.1667, 0.6667, 0.1213], ["C", 0.3333, 0.0, 0.1213], ["C", 0.1667, 0.1667, 0.1213], ["C", 0.3333, 0.5, 0.1213], ["C", 0.5, 0.8333, 0.1213], ["C", 0.5, 0.3333, 0.1213], ["C", 0.6667, 0.6667, 0.1213], ["C", 0.8333, 0.0, 0.1213], ["C", 0.6667, 0.1667, 0.1213], ["C", 0.8333, 0.5, 0.1213], ["C", 0.0, 0.8333, 0.1213], ["C", 0.0, 0.3333, 0.1213], ["Si", 0.1667, 0.6667, 0.1617], ["Si", 0.3333, 0.0, 0.1617], ["Si", 0.1667, 0.1667, 0.1617], ["Si", 0.3333, 0.5, 0.1617], ["Si", 0.5, 0.8333, 0.1617], ["Si", 0.5, 0.3333, 0.1617], ["Si", 0.6667, 0.6667, 0.1617], ["Si", 0.8333, 0.0, 0.1617], ["Si", 0.6667, 0.1667, 0.1617], ["Si", 0.8333, 0.5, 0.1617], ["Si", 0.0, 0.8333, 0.1617], ["Si", 0.0, 0.3333, 0.1617], ["C", 1.0, 0.5, 0.1751], ["C", 0.1667, 0.8333, 0.1751], ["C", 0.0, 0.0, 0.1751], ["C", 0.1667, 0.3333, 0.1751], ["C", 0.3333, 0.6667, 0.1751], ["C", 0.3333, 0.1667, 0.1751], ["C", 0.5, 0.5, 0.1751], ["C", 0.6667, 0.8333, 0.1751], ["C", 0.5, 1.0, 0.1751], ["C", 0.6667, 0.3333, 0.1751], ["C", 0.8333, 0.6667, 0.1751], ["C", 0.8333, 0.1667, 0.1751], ["Si", 1.0, 0.5, 0.2156], ["Si", 0.1667, 0.8333, 0.2156], ["Si", 0.0, 0.0, 0.2156], ["Si", 0.1667, 0.3333, 0.2156], ["Si", 0.3333, 0.6667, 0.2156], ["Si", 0.3333, 0.1667, 0.2156], ["Si", 0.5, 0.5, 0.2156], ["Si", 0.6667, 0.8333, 0.2156], ["Si", 0.5, 1.0, 0.2156], ["Si", 0.6667, 0.3333, 0.2156], ["Si", 0.8333, 0.6667, 0.2156], ["Si", 0.8333, 0.1667, 0.2156], ["C", 0.1667, 0.6667, 0.2291], ["C", 0.3333, 0.0, 0.2291], ["C", 0.1667, 0.1667, 0.2291], ["C", 0.3333, 0.5, 0.2291], ["C", 0.5, 0.8333, 0.2291], ["C", 0.5, 0.3333, 0.2291], ["C", 0.6667, 0.6667, 0.2291], ["C", 0.8333, 0.0, 0.2291], ["C", 0.6667, 0.1667, 0.2291], ["C", 0.8333, 0.5, 0.2291], ["C", 0.0, 0.8333, 0.2291], ["C", 0.0, 0.3333, 0.2291], ["H", 0.1667, 0.6667, 0.252], ["H", 0.3333, 0.0, 0.252], ["H", 0.1667, 0.1667, 0.252], ["H", 0.3333, 0.5, 0.252], ["H", 0.5, 0.8333, 0.252], ["H", 0.5, 0.3333, 0.252], ["H", 0.6667, 0.6667, 0.252], ["H", 0.8333, 0.0, 0.252], ["H", 0.6667, 0.1667, 0.252], ["H", 0.8333, 0.5, 0.252], ["H", 0.0, 0.8333, 0.252], ["H", 0.0, 0.3333, 0.252], ["Pr", 0.5383, 0.8308, 0.931], ["O", 0.9516, 0.389, 0.7302], ["O", 0.8781, 0.8364, 0.6732], ["Pr", 0.4786, 0.4326, 0.7264], ["Pr", 0.5995, 0.9023, 0.7209], ["O", 0.5424, 0.7575, 0.6808], ["Pr", 0.7533, 0.0861, 0.8608], ["O", 0.1119, 0.8163, 0.7017], ["Pr", 0.5336, 0.2679, 0.8649], ["Pr", 0.5331, 0.0855, 0.7942], ["O", 0.061, 0.2316, 0.9087], ["O", 0.0465, 0.2034, 0.6734], ["O", 0.6733, 0.3485, 0.6213], ["O", 0.6467, 0.4394, 0.6851], ["N", 0.686, 0.5505, 0.8726], ["O", 0.9221, 0.8299, 0.7771], ["O", 0.2628, 0.6421, 0.8253], ["Pr", 0.1195, 0.399, 0.6417], ["O", 0.3274, 0.055, 0.8727], ["Pr", 0.2941, 0.8238, 0.8619], ["O", 0.1291, 0.5697, 0.8813], ["O", 0.6804, 0.6533, 0.7377], ["O", 0.8549, 0.0124, 0.7255], ["O", 0.1536, 0.5803, 0.6716], ["Pr", 0.3145, 0.2457, 0.7963], ["O", 0.3213, 0.164, 0.623], ["O", 0.105, 0.617, 0.7693], ["O", 0.7609, 0.1242, 0.778], ["O", 0.4517, 0.4724, 0.777], ["Pr", 0.3484, 0.0554, 0.9292], ["Pr", 0.6721, 0.5374, 0.9285], ["O", 0.9936, 0.497, 0.6207], ["O", 0.4998, 0.5007, 0.9649], ["O", 0.5346, 0.2796, 0.8148], ["O", 0.1619, 0.1302, 0.7508], ["O", 0.6588, 0.8339, 0.6233], ["O", 0.7073, 0.8486, 0.9646], ["Pr", 0.9862, 0.6576, 0.6546], ["Pr", 0.3006, 0.4065, 0.9334], ["O", 0.3289, 0.1701, 0.6901], ["Pr", 0.1363, 0.0228, 0.6586], ["O", 0.6854, 0.2124, 0.8921], ["Pr", 0.0705, 0.2505, 0.7233], ["Pr", 0.699, 0.6094, 0.7903], ["O", 0.8808, 0.5268, 0.9135], ["N", 0.9728, 0.0672, 0.8406], ["Pr", 0.7154, 0.2964, 0.7144], ["Pr", 0.1647, 0.1346, 0.8762], ["O", 0.3453, 0.8443, 0.9099], ["Pr", 0.5026, 0.5885, 0.8611], ["Pr", 0.519, 0.2125, 0.6546], ["N", 0.1667, 0.8342, 0.6284], ["Pr", 0.6427, 0.6352, 0.6553], ["O", 0.3168, 0.6327, 0.6204], ["Pr", 0.3023, 0.5759, 0.7804], ["Pr", 0.1159, 0.6684, 0.9315], ["Pr", 0.3878, 0.8108, 0.6527], ["Pr", 0.3147, 0.0385, 0.733], ["Pr", 0.087, 0.7789, 0.7992], ["O", 0.002, 0.4843, 0.965], ["O", 0.3009, 0.1693, 0.9658], ["O", 0.0893, 0.9656, 0.9136], ["O", 0.5011, 0.0036, 0.9622], ["O", 0.864, 0.1926, 0.6224], ["O", 0.0526, 0.7772, 0.8498], ["O", 0.844, 0.6752, 0.9636], ["O", 0.3246, 0.6527, 0.9616], ["O", 0.5039, 0.0099, 0.6229], ["Pr", 0.9062, 0.8305, 0.7249], ["O", 0.2801, 0.4876, 0.7279], ["O", 0.7378, 0.9113, 0.8943], ["Pr", 0.8023, 0.0197, 0.6575], ["O", 0.8667, 0.5552, 0.8078], ["O", 0.4763, 0.4865, 0.6222], ["O", 0.8309, 0.1465, 0.9658], ["O", 0.3266, 0.3495, 0.8469], ["Pr", 0.8232, 0.3031, 0.9334], ["Pr", 0.8568, 0.8253, 0.8618], ["N", 0.6138, 0.0768, 0.6873], ["O", 0.9934, 0.022, 0.6219], ["O", 0.4131, 0.2977, 0.9084], ["O", 0.8842, 0.3228, 0.8382], ["N", 0.5327, 0.2492, 0.7469], ["O", 0.4794, 0.6131, 0.909], ["O", 0.126, 0.2852, 0.9674], ["O", 0.2873, 0.0054, 0.7871], ["Pr", 0.9739, 0.0471, 0.9428], ["O", 0.6771, 0.7476, 0.8261], ["Pr", 0.1278, 0.4025, 0.8447], ["Pr", 0.9336, 0.0604, 0.7904], ["Pr", 0.1655, 0.6326, 0.7211], ["O", 0.5308, 0.9946, 0.8395], ["O", 0.8219, 0.6608, 0.6219], ["O", 0.666, 0.3392, 0.9624], ["Pr", 0.8988, 0.5257, 0.8624], ["Pr", 0.9127, 0.3834, 0.7848], ["N", 0.1119, 0.3383, 0.7921], ["O", 0.3806, 0.8401, 0.7421], ["O", 0.1766, 0.8523, 0.9642]]}, "definitions": "The barrier for holes is the channel's valence edge less the insulator's, and that for electrons is the insulator's conduction edge less the channel's. By our own rule, the glass's valence edge passes over one filled level for every 20 anions, which in oxides usually puts it 0.2 to 0.7 eV under the highest, and with nitrogen can put it further. Its conduction edge passes over up to as many empty levels that are spread over fewer than ten atoms.", "run_times": ["r²SCAN and HSE06 on the channel's crystal in our DFT code (8 atoms): 8 s on 16 vCPUs (Intel Xeon).", "melt, quench and vibrations of the glass with PET-MAD, 6 runs (92 atoms): 1,546 to 1,641 s each on 4 vCPUs (AMD EPYC).", "r²SCAN relaxation of the glass in our DFT code, 6 runs (92 atoms): 495 to 976 s each on 16 vCPUs (Intel Xeon).", "levels of the glass in our DFT code, once with HSE06 and twice with dielectric-dependent PBE0, 6 runs (92 atoms): 332 to 508 s each on 16 vCPUs (AMD EPYC, Intel Xeon).", "melt and quench of the insulator on the channel with PET-MAD, 10 runs (267 atoms): 867 to 1,894 s each on 16 vCPUs (AMD EPYC, Intel Xeon).", "r²SCAN relaxation of the stack in our DFT code, 10 runs (363 atoms): 298 to 658 s each on 16 vCPUs (AMD EPYC, Intel Xeon)."]}